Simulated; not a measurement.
{"material": "Ni₃Al on GaN(0001)", "family": "contacts to nitride semiconductors", "design": {"semiconductor": "GaN", "face": "(0001)", "contact": "Ni3Al"}, "name": "Ni₃Al on GaN(0001)", "semiconductor": "GaN", "semiconductor_face": "(0001)", "contact": "Ni3Al", "contact_structure": "Cu₃Au type", "contact_space_group": "Pm-3m", "spin": "collinear, started from parallel moments", "terminating_element": null, "segregated_element": null, "method": "Periodic cells of alternating semiconductor and contact, each with two interfaces and its own orientation of the contact, which takes the strain. The learned potential PET-MAD chose each cell's endings and arrangement. Our DFT code then relaxed all but the semiconductor's middle in r²SCAN (PAW, 480 eV). A barrier joins r²SCAN's Fermi level to the bulk's HSE06 band edges through the electrostatic potential in that middle, with spin–orbit coupling in the valence edge. It is the named face's, and the interface energy is the mean of that face's and the opposite one's. The interface energy is against the bulk semiconductor and the strained contact, whose strain energy is r²SCAN's, at the chemical potentials given, which are in the middle of any range that is left free, and against the pure element for any added atoms. What any stress in that crystal adds to their difference is taken out. The comparison with measurements doesn't test that strain energy. The interface energy with no reservoir has each cell at the potentials that favour it least, of those that the two crystals allow. A relaxation has settled once its forces are under 0.12 eV/Å and the next step promises under 0.03 eV, or once they are under 0.35 eV/Å and two steps have gained under 0.03 eV.", "check_against_measurements": {"summary": "This method failed its comparison with measurements on such contacts. Against published electron barriers of 13 contacts on GaN and AlN, it was 1.16 eV off (root mean square), though studies of n-type and p-type layers differ by more than that among themselves. Within one study, the difference between two contacts was 1.00 eV off, which is worse than the 0.42 eV of predicting none. AlGaN₂, BN, most compounds and interface energies are unchecked. That comparison came before the search was made to favour stoichiometric faces, and a rerun of most of its cases was still worse than predicting none. The calculated gaps of GaN and AlN are 3.15 and 5.61 eV, against a measured 3.43 (Liu et al., MRS Proceedings) and 6.02 (Physical Review B 82, 075208, 2010). So these values are this method's, and aren't known to be a real contact's.", "properties": {}}, "notes": ["with one cell, the barrier is that of the arrangement found, and another search could give a different one", "on this polar face the barrier is rough, as the potential's slope in the semiconductor's middle is followed in a straight line to the face", "every interface is clean and at 0 K; the search lets the outer 3 to 4 Å of each crystal mix, which for a reactive metal can take up most or all of the contact, as that may be only 11 Å thick", "the search is short and can miss the lowest arrangement, and the barriers have no image lowering or band bending", "the k-mesh is shifted to leave out the zone's centre, so states at a band's very edge aren't sampled; a negative barrier means that the Fermi level lies in the band, and its size is rough", "VASP supplied the band edges' small steps from the k-mesh to the true extrema, and the spin–orbit shift", "in choosing the cells, any more or less N than a stoichiometric face has was priced at whichever end of the semiconductor's range of chemical potentials favours it least", "the search could add or remove outer atoms, so the element that meets the contact needn't be the one that usually ends this face"], "electron_barrier_eV": 1.71, "hole_barrier_eV": 1.45, "hse06_band_gap_eV": 3.15, "interface_energy_J_per_m2": 1.57, "interface_energy_with_no_reservoir_J_per_m2": 2.01, "values_are": "means over the cells", "cells_without_a_result": 0, "barrier_standard_error_eV": 0.27, "barrier_standard_error_is": "from the 0.27 eV by which such a contact's cells usually scatter", "chemical_potentials_against_the_elements_eV": {"Ga": -0.65, "N": -0.65, "Ni": -0.28, "Al": -0.85}, "cells": [{"contact_face": "(111)", "contact_strains_percent": [-2.3, -2.3], "area_angstrom2": 61.6, "formula": "Al23Ga63N63Ni57", "electron_barrier_eV": 1.71, "hole_barrier_eV": 1.45, "interface_energy_J_per_m2": 1.57, "rough_electron_barrier_at_the_opposite_face_eV": 1.13, "k_mesh": [4, 4, 1], "largest_force_eV_per_angstrom": 0.117, "relaxation_settled": true, "thickest_mixed_layer_angstrom": 0.0, "contact_atoms": 80, "contact_atoms_over_3.6_angstrom_from_the_semiconductors": 60, "structure_from_the_learned_potential": {"lattice_angstrom": [[-1.594, 8.284, 0.0], [-6.377, -5.523, 0.0], [-1.002, 2.695, 37.914]], "species": ["Ni", "Ni", "Ni", "Ni", "Ni", "Ni", "Al", "Al", "Al", "Ni", "Ni", "Ni", "Ni", "Al", "Al", "Al", "Al", "Ni", "Ni", "Ni", "N", "N", "N", "N", "N", "N", "N", "Ga", "Ga", "Ga", "Ga", "Ga", "Ga", "Ga", "N", "N", "N", "N", "N", "N", "N", "Ga", "Ga", "Ga", "Ga", "Ga", "Ga", "Ga", "N", "N", "N", "N", "N", "N", "N", "Ga", "Ga", "Ga", "Ga", "Ga", "Ga", "Ga", "N", "N", "N", "N", "N", "N", "N", "Ga", "Ga", "Ga", "Ga", "Ga", "Ga", "Ga", "N", "N", "N", "N", "N", "N", "N", "Ga", "Ga", "Ga", "Ga", "Ga", "Ga", "Ga", "N", "N", "N", "N", "N", "N", "N", "Ga", "Ga", "Ga", "Ga", "Ga", "Ga", "Ga", "N", "N", "N", "N", "N", "N", "N", "Ga", "Ga", "Ga", "Ga", "Ga", "Ga", "Ga", "N", "N", "N", "N", "N", "N", "N", "Ga", "Ga", "Ga", "Ga", "Ga", "Ga", "Ga", "N", "N", "N", "N", "N", "N", "N", "Ga", "Ga", "Ga", "Ga", "Ga", "Ga", "Ga", "Al", "Ni", "Ni", "Ni", "Ni", "Ni", "Ni", "Al", "Al", "Ni", "Al", "Ni", "Ni", "Ni", "Ni", "Al", "Ni", "Ni", "Ni", "Ni", "Al", "Ni", "Ni", "Al", "Ni", "Ni", "Ni", "Ni", "Ni", "Ni", "Ni", "Ni", "Ni", "Al", "Al", "Al", "Ni", "Ni", "Ni", "Ni", "Ni", "Ni", "Ni", "Ni", "Ni", "Al", "Al", "Al", "Ni", "Ni", "Ni", "Ni", "Ni", "Ni", "Ni", "Ni", "Ni", "Al", "Al", "Al"], "cartesian_positions_angstrom": [[-6.644, -0.489, -14.614], [-1.032, 2.778, -14.611], [-5.077, -2.281, -14.609], [-1.889, 6.842, -14.508], [-2.698, -1.782, -14.504], [-1.79, 0.47, -14.506], [-2.652, 4.561, -14.405], [-4.292, 0.021, -14.4], [-5.81, -4.576, -14.406], [-5.901, 1.817, -14.365], [-3.401, 2.268, -14.364], [-5.044, 4.207, -14.362], [-6.382, -1.826, -12.63], [-4.777, 2.762, -12.544], [-6.942, 0.537, -12.547], [-1.766, 2.013, -12.545], [-4.048, -2.537, -12.543], [-3.18, 5.91, -12.485], [-0.348, -0.183, -12.486], [-2.855, -0.204, -12.484], [-6.412, 0.014, -10.781], [-1.584, 2.72, -10.776], [-4.744, -2.737, -10.772], [-4.778, 2.761, -10.696], [-3.185, 5.514, -10.632], [-6.363, -5.52, -10.634], [-3.19, 0.007, -10.631], [-1.61, 4.569, -10.094], [-4.795, -0.886, -10.094], [-6.333, -3.684, -10.094], [-1.589, -0.92, -10.014], [-6.383, 1.856, -10.016], [-4.758, 4.605, -10.014], [-3.191, 1.824, -10.014], [-1.587, 4.588, -8.131], [-4.795, -0.915, -8.131], [-6.363, -3.67, -8.131], [-6.367, 1.837, -8.086], [-4.787, 4.598, -8.084], [-3.186, 1.85, -8.084], [-1.591, -0.92, -8.063], [-6.375, -5.51, -7.459], [-3.175, 5.519, -7.458], [-3.195, -0.005, -7.458], [-4.785, -2.749, -7.461], [-1.579, 2.761, -7.461], [-6.382, -0.009, -7.461], [-4.78, 2.762, -7.433], [-4.781, -2.757, -5.515], [-6.379, -0.001, -5.515], [-3.193, -0.0, -5.511], [-4.781, 2.761, -5.498], [0.004, 0.005, -5.511], [-1.59, 2.759, -5.515], [-3.184, 5.518, -5.511], [-6.372, -3.68, -4.864], [-1.592, 4.6, -4.864], [-4.784, -0.918, -4.864], [-6.378, 1.84, -4.864], [-1.592, -0.92, -4.871], [-3.184, 1.839, -4.865], [-4.781, 4.606, -4.865], [-6.377, -3.682, -2.917], [-1.594, 4.602, -2.917], [-4.783, -0.92, -2.917], [-6.377, 1.841, -2.917], [-1.594, -0.92, -2.917], [-3.188, 1.841, -2.917], [-4.783, 4.602, -2.917], [-4.783, -2.761, -2.277], [-6.377, 0.0, -2.277], [-3.188, 0.0, -2.277], [-4.783, 2.761, -2.277], [0.0, 0.0, -2.277], [-1.594, 2.761, -2.277], [-3.188, 5.522, -2.277], [-4.783, -2.761, -0.32], [-6.377, 0.0, -0.32], [-3.188, 0.0, -0.32], [-4.783, 2.761, -0.32], [0.0, 0.0, -0.32], [-1.594, 2.761, -0.32], [-3.188, 5.522, -0.32], [-6.377, -3.682, 0.32], [-1.594, 4.602, 0.32], [-4.783, -0.92, 0.32], [-6.377, 1.841, 0.32], [-1.594, -0.92, 0.32], [-3.188, 1.841, 0.32], [-4.783, 4.602, 0.32], [-6.377, -3.682, 2.277], [-1.594, 4.602, 2.277], [-4.783, -0.92, 2.277], [-6.377, 1.841, 2.277], [-1.594, -0.92, 2.277], [-3.188, 1.841, 2.277], [-4.783, 4.602, 2.277], [-4.783, -2.761, 2.917], [-6.377, 0.0, 2.917], [-3.188, 0.0, 2.917], [-4.783, 2.761, 2.917], [0.0, 0.0, 2.917], [-1.594, 2.761, 2.917], [-3.188, 5.522, 2.917], [-4.784, -2.765, 4.875], [-6.379, 0.002, 4.873], [-3.185, 0.002, 4.871], [-4.784, 2.757, 4.87], [-0.002, -0.002, 4.872], [-1.599, 2.764, 4.873], [-3.187, 5.524, 4.871], [-6.386, -3.685, 5.504], [-1.595, 4.604, 5.512], [-4.78, -0.916, 5.496], [-6.378, 1.845, 5.512], [-1.594, -0.92, 5.513], [-3.191, 1.841, 5.514], [-4.776, 4.596, 5.5], [-4.778, -0.913, 7.447], [-4.771, 4.589, 7.452], [-6.38, 1.848, 7.469], [-1.596, -0.921, 7.472], [-6.393, -3.687, 7.46], [-3.196, 1.84, 7.473], [-1.597, 4.606, 7.473], [-4.777, -2.766, 8.025], [-6.37, 0.006, 8.087], [-1.608, 2.765, 8.101], [-3.187, 0.001, 8.109], [-1.598, 8.279, 8.116], [-3.196, 5.526, 8.111], [-4.787, 2.759, 8.127], [-4.771, -2.785, 9.957], [-6.352, 0.002, 10.045], [-3.202, -0.01, 10.071], [-3.199, 5.531, 10.074], [-1.614, 2.774, 10.075], [-0.007, 0.01, 10.085], [-4.791, 2.755, 10.093], [-6.35, -3.641, 10.633], [-4.781, -1.002, 10.673], [-1.575, 4.647, 10.694], [-4.809, 4.612, 10.749], [-3.208, 1.816, 10.794], [-6.387, 1.832, 10.804], [-1.615, -0.908, 10.813], [-1.468, 2.764, 12.983], [-5.512, -2.372, 12.927], [-3.139, -1.823, 12.998], [-7.157, -0.492, 13.032], [-2.247, 0.467, 13.082], [-5.472, 4.09, 13.091], [-2.302, 6.876, 13.098], [-6.204, -4.737, 13.164], [-3.193, 4.66, 13.164], [-3.832, 2.3, 13.164], [-4.693, 0.002, 13.197], [-6.244, 1.785, 13.204], [-6.59, -3.288, 15.12], [-1.821, 4.058, 15.136], [-5.801, -0.988, 15.121], [-4.2, -2.805, 15.118], [-3.384, -0.515, 15.174], [-3.405, 5.944, 15.182], [-0.993, -0.064, 15.184], [-4.199, 3.634, 15.215], [-7.381, 0.848, 15.193], [-6.565, 3.172, 15.218], [-4.979, 1.329, 15.233], [-2.612, 1.76, 15.243], [-3.663, 0.854, 17.27], [-5.251, -3.736, 17.241], [-2.073, 5.459, 17.223], [-1.257, 1.32, 17.24], [-4.464, 5.015, 17.246], [-6.05, 0.392, 17.231], [-2.858, 3.169, 17.25], [-4.465, -1.441, 17.225], [-7.644, 2.24, 17.236], [-5.247, 2.712, 17.272], [-6.847, -1.907, 17.212], [-2.073, -0.975, 17.248], [-6.312, 1.787, 19.274], [-1.524, 2.693, 19.295], [-3.143, -1.896, 19.32], [-3.919, 2.249, 19.309], [-5.516, -2.37, 19.313], [-2.343, 6.837, 19.271], [-5.514, 4.095, 19.325], [-7.109, -0.535, 19.263], [-2.335, 0.398, 19.306], [-6.314, -4.666, 19.308], [-3.131, 4.543, 19.309], [-4.727, -0.063, 19.314], [-1.015, -0.073, 21.335], [-4.189, 3.618, 21.401], [-5.779, -0.998, 21.359], [-6.571, 3.172, 21.36], [-1.784, 4.07, 21.333], [-3.393, -0.519, 21.402], [-6.583, -3.286, 21.396], [-3.411, 5.922, 21.36], [-4.988, 1.335, 21.341], [-2.595, 1.779, 21.352], [-4.192, -2.822, 21.453], [-7.38, 0.855, 21.245]]}, "structure_relaxed_in_r2scan": {"lattice_angstrom": [[-1.594, 8.284, 0.0], [-6.377, -5.523, 0.0], [-0.989, 2.697, 37.91]], "species": ["Ni", "Ni", "Ni", "Ni", "Ni", "Ni", "Al", "Al", "Al", "Ni", "Ni", "Ni", "Ni", "Al", "Al", "Al", "Al", "Ni", "Ni", "Ni", "N", "N", "N", "N", "N", "N", "N", "Ga", "Ga", "Ga", "Ga", "Ga", "Ga", "Ga", "N", "N", "N", "N", "N", "N", "N", "Ga", "Ga", "Ga", "Ga", "Ga", "Ga", "Ga", "N", "N", "N", "N", "N", "N", "N", "Ga", "Ga", "Ga", "Ga", "Ga", "Ga", "Ga", "N", "N", "N", "N", "N", "N", "N", "Ga", "Ga", "Ga", "Ga", "Ga", "Ga", "Ga", "N", "N", "N", "N", "N", "N", "N", "Ga", "Ga", "Ga", "Ga", "Ga", "Ga", "Ga", "N", "N", "N", "N", "N", "N", "N", "Ga", "Ga", "Ga", "Ga", "Ga", "Ga", "Ga", "N", "N", "N", "N", "N", "N", "N", "Ga", "Ga", "Ga", "Ga", "Ga", "Ga", "Ga", "N", "N", "N", "N", "N", "N", "N", "Ga", "Ga", "Ga", "Ga", "Ga", "Ga", "Ga", "N", "N", "N", "N", "N", "N", "N", "Ga", "Ga", "Ga", "Ga", "Ga", "Ga", "Ga", "Al", "Ni", "Ni", "Ni", "Ni", "Ni", "Ni", "Al", "Al", "Ni", "Al", "Ni", "Ni", "Ni", "Ni", "Al", "Ni", "Ni", "Ni", "Ni", "Al", "Ni", "Ni", "Al", "Ni", "Ni", "Ni", "Ni", "Ni", "Ni", "Ni", "Ni", "Ni", "Al", "Al", "Al", "Ni", "Ni", "Ni", "Ni", "Ni", "Ni", "Ni", "Ni", "Ni", "Al", "Al", "Al", "Ni", "Ni", "Ni", "Ni", "Ni", "Ni", "Ni", "Ni", "Ni", "Al", "Al", "Al"], "cartesian_positions_angstrom": [[-6.653, -0.495, -14.601], [-1.027, 2.779, -14.602], [-5.08, -2.274, -14.604], [-1.888, 6.843, -14.524], [-2.701, -1.783, -14.522], [-1.79, 0.474, -14.52], [-2.657, 4.562, -14.426], [-4.29, 0.023, -14.417], [-5.807, -4.579, -14.425], [-5.909, 1.811, -14.364], [-3.395, 2.265, -14.362], [-5.044, 4.217, -14.36], [-6.371, -1.832, -12.617], [-4.783, 2.759, -12.555], [-6.953, 0.557, -12.547], [-1.78, 1.992, -12.546], [-4.018, -2.529, -12.546], [-3.149, 5.919, -12.495], [-0.362, -0.159, -12.493], [-2.868, -0.231, -12.495], [-6.421, 0.015, -10.776], [-1.587, 2.715, -10.771], [-4.748, -2.731, -10.774], [-4.782, 2.761, -10.694], [-3.191, 5.517, -10.615], [-6.369, -5.523, -10.614], [-3.192, 0.006, -10.614], [-1.62, 4.572, -10.097], [-4.796, -0.882, -10.097], [-6.338, -3.689, -10.097], [-1.594, -0.92, -10.024], [-6.388, 1.856, -10.019], [-4.763, 4.604, -10.02], [-3.196, 1.823, -10.019], [-1.59, 4.587, -8.123], [-4.798, -0.916, -8.124], [-6.365, -3.67, -8.123], [-6.368, 1.835, -8.08], [-4.792, 4.598, -8.081], [-3.188, 1.851, -8.079], [-1.594, -0.92, -8.057], [-6.377, -5.513, -7.465], [-3.18, 5.518, -7.465], [-3.196, -0.005, -7.465], [-4.788, -2.749, -7.464], [-1.581, 2.76, -7.463], [-6.384, -0.011, -7.463], [-4.782, 2.762, -7.438], [-4.782, -2.757, -5.51], [-6.381, -0.002, -5.51], [-3.194, -0.0, -5.508], [-4.782, 2.761, -5.495], [0.003, 0.005, -5.508], [-1.59, 2.759, -5.51], [-3.185, 5.517, -5.508], [-6.374, -3.68, -4.867], [-1.595, 4.599, -4.867], [-4.785, -0.918, -4.867], [-6.38, 1.84, -4.868], [-1.594, -0.92, -4.876], [-3.186, 1.839, -4.868], [-4.782, 4.605, -4.868], [-6.377, -3.682, -2.917], [-1.594, 4.602, -2.917], [-4.783, -0.92, -2.917], [-6.377, 1.841, -2.917], [-1.594, -0.92, -2.917], [-3.188, 1.841, -2.917], [-4.783, 4.602, -2.917], [-4.783, -2.761, -2.277], [-6.377, 0.0, -2.277], [-3.188, 0.0, -2.277], [-4.783, 2.761, -2.277], [0.0, 0.0, -2.277], [-1.594, 2.761, -2.277], [-3.188, 5.522, -2.277], [-4.783, -2.761, -0.32], [-6.377, 0.0, -0.32], [-3.188, 0.0, -0.32], [-4.783, 2.761, -0.32], [0.0, 0.0, -0.32], [-1.594, 2.761, -0.32], [-3.188, 5.522, -0.32], [-6.377, -3.682, 0.32], [-1.594, 4.602, 0.32], [-4.783, -0.92, 0.32], [-6.377, 1.841, 0.32], [-1.594, -0.92, 0.32], [-3.188, 1.841, 0.32], [-4.783, 4.602, 0.32], [-6.377, -3.682, 2.277], [-1.594, 4.602, 2.277], [-4.783, -0.92, 2.277], [-6.377, 1.841, 2.277], [-1.594, -0.92, 2.277], [-3.188, 1.841, 2.277], [-4.783, 4.602, 2.277], [-4.783, -2.761, 2.917], [-6.377, 0.0, 2.917], [-3.188, 0.0, 2.917], [-4.783, 2.761, 2.917], [0.0, 0.0, 2.917], [-1.594, 2.761, 2.917], [-3.188, 5.522, 2.917], [-4.784, -2.765, 4.869], [-6.38, 0.003, 4.867], [-3.185, 0.003, 4.865], [-4.784, 2.756, 4.864], [-0.003, -0.003, 4.866], [-1.6, 2.763, 4.868], [-3.189, 5.524, 4.866], [-6.387, -3.686, 5.507], [-1.598, 4.604, 5.515], [-4.781, -0.916, 5.499], [-6.379, 1.845, 5.518], [-1.596, -0.922, 5.518], [-3.194, 1.841, 5.52], [-4.777, 4.594, 5.506], [-4.778, -0.914, 7.439], [-4.773, 4.588, 7.45], [-6.382, 1.848, 7.467], [-1.598, -0.923, 7.469], [-6.395, -3.688, 7.454], [-3.2, 1.839, 7.471], [-1.6, 4.607, 7.466], [-4.779, -2.766, 8.034], [-6.37, 0.002, 8.093], [-1.61, 2.765, 8.106], [-3.188, -0.001, 8.12], [-1.602, 8.278, 8.126], [-3.199, 5.524, 8.124], [-4.789, 2.759, 8.145], [-4.769, -2.782, 9.952], [-6.35, -0.005, 10.033], [-3.202, -0.011, 10.073], [-3.205, 5.53, 10.08], [-1.614, 2.773, 10.065], [-0.014, 0.005, 10.086], [-4.795, 2.755, 10.102], [-6.35, -3.641, 10.635], [-4.785, -1.001, 10.698], [-1.575, 4.646, 10.706], [-4.82, 4.612, 10.784], [-3.206, 1.818, 10.817], [-6.394, 1.816, 10.818], [-1.621, -0.908, 10.836], [-1.473, 2.758, 12.979], [-5.514, -2.371, 12.912], [-3.145, -1.836, 12.979], [-7.171, -0.497, 13.028], [-2.262, 0.468, 13.061], [-5.482, 4.094, 13.113], [-2.289, 6.872, 13.086], [-6.201, -4.739, 13.165], [-3.208, 4.66, 13.172], [-3.825, 2.292, 13.176], [-4.706, -0.006, 13.201], [-6.254, 1.78, 13.207], [-6.589, -3.279, 15.122], [-1.818, 4.069, 15.138], [-5.81, -0.991, 15.121], [-4.197, -2.8, 15.11], [-3.391, -0.514, 15.164], [-3.405, 5.951, 15.174], [-0.997, -0.056, 15.164], [-4.198, 3.635, 15.211], [-7.382, 0.854, 15.187], [-6.566, 3.178, 15.218], [-4.983, 1.334, 15.228], [-2.61, 1.76, 15.238], [-3.661, 0.854, 17.263], [-5.245, -3.737, 17.25], [-2.074, 5.463, 17.224], [-1.25, 1.318, 17.235], [-4.459, 5.019, 17.247], [-6.046, 0.393, 17.23], [-2.854, 3.17, 17.245], [-4.463, -1.439, 17.226], [-7.644, 2.244, 17.231], [-5.242, 2.715, 17.254], [-6.845, -1.909, 17.202], [-2.074, -0.971, 17.228], [-6.31, 1.79, 19.264], [-1.522, 2.693, 19.286], [-3.137, -1.895, 19.312], [-3.917, 2.25, 19.293], [-5.513, -2.365, 19.306], [-2.34, 6.839, 19.261], [-5.509, 4.096, 19.32], [-7.104, -0.532, 19.257], [-2.33, 0.402, 19.293], [-6.307, -4.662, 19.305], [-3.124, 4.544, 19.306], [-4.72, -0.064, 19.31], [-1.001, -0.073, 21.318], [-4.178, 3.619, 21.386], [-5.764, -0.994, 21.358], [-6.564, 3.173, 21.359], [-1.775, 4.072, 21.321], [-3.383, -0.518, 21.385], [-6.571, -3.287, 21.378], [-3.4, 5.917, 21.355], [-4.98, 1.333, 21.32], [-2.586, 1.78, 21.35], [-4.181, -2.821, 21.47], [-7.37, 0.856, 21.247]]}}], "notes_on_the_results": {"notes": ["the search could add or remove atoms at the chemical potentials given, as if from a reservoir, and the interface energy includes what that gained; had the two crystals been their only source, with pure elements left over, the same cells would give 2.01 J/m², or less if those elements reacted in turn", "the learned potential has no spin; in r²SCAN the moments were started parallel, and some may have turned over; no other start was tried, though another order may lie lower, and the real crystal may be antiferromagnetic or nonmagnetic"]}, "run_times": ["structure search with the learned potential PET-MAD, 2 runs (206 to 221 atoms): 693 to 864 s each on 16 vCPUs (AMD EPYC, Intel Xeon).", "r²SCAN relaxation in our DFT code (206 atoms): 943 s on 16 vCPUs (Intel Xeon).", "r²SCAN single point in our DFT code (206 atoms): 3,338 s on 60 vCPUs (Intel Xeon).", "r²SCAN relaxation of the bulk contact, strained and unstrained, in our DFT code (4 atoms): 28 s on 4 vCPUs (AMD EPYC)."]}